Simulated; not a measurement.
{"material": "amorphous Al₀.₇B₀.₃O₁.₅ on GaN", "family": "amorphous insulators on GaN and silicon carbide", "design": {"channel": "GaN", "host": "Al", "guest": "B", "share": 0.3, "nitrogen": 0}, "what": "one cell of amorphous Al₀.₇B₀.₃O₁.₅", "formula": "Al35B15O75", "method": "Quenched from the melt with the learned potential PET-MAD, which also gave the vibrations, and relaxed with its cell in r²SCAN (our DFT code). The gap with vibrations is from one snapshot, so its difference from the gap at rest is noisy. A gap is at Γ. It passes over one filled level for every 20 anions, and up to as many empty ones that are spread over fewer than ten atoms. The optical permittivity is from r²SCAN in VASP.", "check_against_measurements": {"summary": "Barriers for holes were compared with 18 photoemission values from three groups, mostly of simple oxides on GaN. A change of insulator within one group's values was 0.63 eV off, against 1.03 eV for predicting no change, but among the metal oxides alone it was hardly better than predicting no change. Barriers for electrons failed the same check (1.6 eV off, no better than no change), and oxynitrides, the interface's own dipole and the other properties are unchecked.", "properties": {"barrier for holes": {"bar": "missed, with an error in a change of 0.63 eV, where 0.5 was allowed and predicting no change gives 1.03", "least_change_taken_as_resolved": "0.65 eV"}}, "failed": {"barrier for electrons": "an error in a change of 1.63 eV, against a bar of 0.50 and 1.60 for predicting no change"}}, "known_limit": "Against 12 measured cases on GaN and SiC, ten of this method's conduction edges were within about 0.8 eV, as often high as low. MgO's was about 3 eV too low, and that of an oxide of Al and Ti 1.5 eV too high. So a change in the barrier for electrons between insulators was no better than predicting none.", "caveats": ["By our own rule, a cell is partly crystallised if its cations' strongest Bragg peak is over half a perfect crystal's. Glassy ones have 0.15 to 0.4 of it, and some lie between.", "The hybrid's gaps of these glasses can miss those of real films by about 2 eV either way. Silica's is 9.9 eV against a measured 8.9 (Afanas'ev and Stesmans, 2000), and MgO's barriers on GaN are 2.3 eV for holes and 0.1 for electrons, against a measured 1.2 and 2.8 (Supardan and colleagues, 2019)."], "quench_ps": 14.1, "partly_crystallised": false, "density_g_cm3": 2.497, "optical_permittivity_zz": 2.436, "gap_ev": {"r2scan": 4.769, "hse06": 5.888, "dielectric_dependent_pbe0": 8.259, "dielectric_dependent_pbe0_with_vibrations": 8.133}, "cations": {"Al": {"anions_around": 4.4, "median_bond_angstrom": 1.805}, "B": {"anions_around": 3.0, "median_bond_angstrom": 1.373}}, "largest_force_left_ev_angstrom": 0.039, "structure_from_learned_potential": {"lattice_angstrom": [[11.549, 0.0, 0.0], [0.0, 11.549, 0.0], [0.0, 0.0, 11.549]], "sites_fractional": [["O", 0.1485, 0.4554, 0.0666], ["O", 0.1331, 0.5253, 0.5378], ["B", 0.7702, 0.3953, 0.2247], ["O", 0.905, 0.8601, 0.5436], ["Al", 0.7458, 0.2052, 0.0705], ["O", 0.7926, 0.2288, 0.6804], ["O", 0.1092, 0.8025, 0.9192], ["Al", 0.4548, 0.3081, 0.6605], ["Al", 0.9378, 0.2168, 0.6532], ["O", 0.6097, 0.1749, 0.1368], ["O", 0.3396, 0.747, 0.8404], ["O", 0.6102, 0.5994, 0.6044], ["B", 0.8138, 0.8212, 0.0492], ["Al", 0.0479, 0.4916, 0.9446], ["O", 0.0165, 0.199, 0.7904], ["Al", 0.2579, 0.3353, 0.0966], ["O", 0.5196, 0.8965, 0.459], ["B", 0.9077, 0.5937, 0.4087], ["O", 0.3426, 0.8759, 0.5612], ["Al", 0.8143, 0.4182, 0.977], ["O", 0.9586, 0.7006, 0.3651], ["O", 0.688, 0.6886, 0.8291], ["O", 0.7219, 0.5045, 0.2222], ["Al", 0.0859, 0.972, 0.2796], ["O", 0.1517, 0.3216, 0.4044], ["O", 0.2523, 0.9854, 0.3174], ["Al", 0.3846, 0.2164, 0.8663], ["O", 0.6453, 0.4526, 0.7465], ["O", 0.2348, 0.1878, 0.1554], ["O", 0.7028, 0.5247, 0.9657], ["O", 0.9095, 0.5509, 0.9813], ["Al", 0.0551, 0.4235, 0.4673], ["Al", 0.8729, 0.8313, 0.3898], ["O", 0.5013, 0.8175, 0.6604], ["O", 0.0434, 0.2068, 0.9955], ["O", 0.7191, 0.3023, 0.9308], ["Al", 0.9076, 0.0333, 0.0512], ["Al", 0.0869, 0.0574, 0.8284], ["O", 0.4757, 0.7714, 0.0004], ["O", 0.3513, 0.1785, 0.7154], ["Al", 0.1831, 0.6958, 0.8358], ["O", 0.7669, 0.0877, 0.9718], ["B", 0.8456, 0.8125, 0.6362], ["B", 0.1692, 0.5653, 0.1252], ["O", 0.1962, 0.1469, 0.5724], ["O", 0.3827, 0.4658, 0.3919], ["Al", 0.5799, 0.7252, 0.1053], ["O", 0.8603, 0.1371, 0.1584], ["B", 0.4217, 0.4332, 0.2775], ["O", 0.6465, 0.9315, 0.8165], ["Al", 0.7945, 0.6518, 0.9476], ["O", 0.8924, 0.7977, 0.7393], ["Al", 0.0247, 0.9573, 0.583], ["Al", 0.3529, 0.757, 0.6811], ["O", 0.5465, 0.5941, 0.1595], ["O", 0.3263, 0.3093, 0.5732], ["O", 0.7752, 0.3308, 0.3202], ["O", 0.5134, 0.4329, 0.5843], ["O", 0.7295, 0.7879, 0.6148], ["O", 0.8174, 0.6045, 0.4808], ["O", 0.2124, 0.0756, 0.9075], ["Al", 0.5753, 0.8059, 0.3512], ["Al", 0.4333, 0.9086, 0.1046], ["O", 0.9575, 0.3655, 0.9027], ["O", 0.979, 0.0988, 0.5685], ["O", 0.0636, 0.0139, 0.1237], ["Al", 0.6113, 0.5576, 0.8533], ["B", 0.6989, 0.2466, 0.6136], ["O", 0.1244, 0.5612, 0.8413], ["O", 0.3018, 0.2869, 0.9652], ["O", 0.5549, 0.9922, 0.0444], ["B", 0.4633, 0.8708, 0.5554], ["B", 0.2822, 0.2042, 0.621], ["O", 0.3429, 0.4071, 0.1982], ["Al", 0.6337, 0.0372, 0.9167], ["Al", 0.6081, 0.282, 0.8281], ["Al", 0.9791, 0.8576, 0.8513], ["O", 0.5265, 0.8266, 0.2093], ["O", 0.8053, 0.3514, 0.1185], ["O", 0.5946, 0.2357, 0.6722], ["O", 0.0666, 0.9446, 0.7278], ["B", 0.5984, 0.4906, 0.6454], ["O", 0.145, 0.5728, 0.2386], ["O", 0.4426, 0.0524, 0.1884], ["Al", 0.1572, 0.1102, 0.0462], ["Al", 0.1083, 0.6983, 0.3107], ["O", 0.5541, 0.6636, 0.4121], ["Al", 0.1688, 0.8113, 0.0718], ["B", 0.0059, 0.2561, 0.8983], ["O", 0.7267, 0.7374, 0.0685], ["O", 0.1988, 0.7292, 0.6817], ["O", 0.4645, 0.3431, 0.8094], ["B", 0.6031, 0.5102, 0.2151], ["O", 0.5334, 0.1534, 0.8848], ["O", 0.1048, 0.9249, 0.4623], ["O", 0.8308, 0.9134, 0.1096], ["O", 0.366, 0.6341, 0.581], ["O", 0.3681, 0.2151, 0.3609], ["O", 0.2132, 0.7316, 0.4218], ["O", 0.1096, 0.819, 0.2191], ["O", 0.7252, 0.795, 0.3821], ["Al", 0.2453, 0.8864, 0.4375], ["Al", 0.4686, 0.5603, 0.4939], ["Al", 0.6919, 0.6814, 0.4986], ["O", 0.2893, 0.899, 0.0784], ["Al", 0.8977, 0.0982, 0.2997], ["O", 0.473, 0.6027, 0.88], ["O", 0.046, 0.1223, 0.3386], ["O", 0.7978, 0.1447, 0.4005], ["O", 0.9966, 0.3093, 0.5502], ["O", 0.8792, 0.7833, 0.9553], ["O", 0.1999, 0.6577, 0.0588], ["O", 0.6962, 0.2879, 0.5032], ["Al", 0.6434, 0.8073, 0.7419], ["Al", 0.3222, 0.1147, 0.2639], ["O", 0.5395, 0.4254, 0.2685], ["O", 0.9265, 0.9463, 0.3136], ["Al", 0.2119, 0.644, 0.5525], ["B", 0.4295, 0.7055, 0.9114], ["Al", 0.0807, 0.1902, 0.473], ["Al", 0.3004, 0.3309, 0.4209], ["B", 0.7567, 0.2526, 0.4068], ["B", 0.5411, 0.084, 0.1264], ["O", 0.9722, 0.9966, 0.9145], ["O", 0.9576, 0.4946, 0.3787]]}, "structure_after_r2scan": {"lattice_angstrom": [[11.412, -0.03, -0.282], [-0.03, 11.788, -0.011], [-0.282, -0.011, 11.408]], "sites_fractional": [["O", 0.1543, 0.4542, 0.0652], ["O", 0.131, 0.5255, 0.5297], ["B", 0.7762, 0.3939, 0.23], ["O", 0.9055, 0.8581, 0.5429], ["Al", 0.7476, 0.21, 0.0696], ["O", 0.7878, 0.2284, 0.6717], ["O", 0.113, 0.7976, 0.9175], ["Al", 0.4501, 0.3159, 0.6652], ["Al", 0.9335, 0.2157, 0.6455], ["O", 0.6095, 0.1796, 0.133], ["O", 0.3401, 0.7438, 0.8383], ["O", 0.6174, 0.5918, 0.5984], ["B", 0.8155, 0.8229, 0.0478], ["Al", 0.054, 0.492, 0.9388], ["O", 0.0112, 0.199, 0.7885], ["Al", 0.2604, 0.333, 0.0971], ["O", 0.5215, 0.8978, 0.4649], ["B", 0.9055, 0.5929, 0.4034], ["O", 0.3439, 0.8763, 0.5633], ["Al", 0.8225, 0.4209, 0.9832], ["O", 0.9561, 0.6982, 0.3594], ["O", 0.692, 0.6837, 0.8315], ["O", 0.7293, 0.5018, 0.2276], ["Al", 0.0815, 0.9717, 0.2794], ["O", 0.146, 0.3213, 0.3996], ["O", 0.2522, 0.9866, 0.3182], ["Al", 0.394, 0.2249, 0.8711], ["O", 0.6544, 0.4534, 0.7501], ["O", 0.2346, 0.1896, 0.1572], ["O", 0.7094, 0.5248, 0.9739], ["O", 0.9195, 0.5504, 0.9833], ["Al", 0.0504, 0.4218, 0.4607], ["Al", 0.8731, 0.8275, 0.387], ["O", 0.505, 0.8124, 0.6641], ["O", 0.0314, 0.2049, 0.9972], ["O", 0.7266, 0.3062, 0.9342], ["Al", 0.9025, 0.0381, 0.0464], ["Al", 0.0789, 0.0581, 0.8282], ["O", 0.4831, 0.7723, 0.9987], ["O", 0.3483, 0.1883, 0.7219], ["Al", 0.1817, 0.6963, 0.8276], ["O", 0.7667, 0.097, 0.9651], ["B", 0.8481, 0.8101, 0.635], ["B", 0.1723, 0.5621, 0.1274], ["O", 0.194, 0.1486, 0.5713], ["O", 0.3805, 0.4663, 0.3962], ["Al", 0.587, 0.7271, 0.1101], ["O", 0.8574, 0.1364, 0.1588], ["B", 0.4247, 0.4378, 0.285], ["O", 0.6525, 0.9258, 0.8225], ["Al", 0.8018, 0.6497, 0.9549], ["O", 0.8971, 0.7917, 0.7402], ["Al", 0.0249, 0.96, 0.5794], ["Al", 0.3524, 0.7578, 0.6799], ["O", 0.5545, 0.5991, 0.1654], ["O", 0.3189, 0.3135, 0.5746], ["O", 0.7716, 0.3247, 0.3223], ["O", 0.5078, 0.4364, 0.591], ["O", 0.7292, 0.7854, 0.6144], ["O", 0.8208, 0.6055, 0.4798], ["O", 0.203, 0.0754, 0.9166], ["Al", 0.5722, 0.8091, 0.356], ["Al", 0.4386, 0.9103, 0.1038], ["O", 0.9616, 0.3676, 0.8986], ["O", 0.9759, 0.0987, 0.5646], ["O", 0.057, 0.0176, 0.1263], ["Al", 0.6141, 0.5549, 0.8576], ["B", 0.6877, 0.2433, 0.606], ["O", 0.1253, 0.5632, 0.8355], ["O", 0.3071, 0.2883, 0.9666], ["O", 0.5531, 0.9979, 0.0427], ["B", 0.4661, 0.8693, 0.5598], ["B", 0.2782, 0.2099, 0.6231], ["O", 0.3477, 0.4037, 0.2016], ["Al", 0.6338, 0.0361, 0.9153], ["Al", 0.6162, 0.2809, 0.8271], ["Al", 0.9803, 0.8567, 0.8549], ["O", 0.532, 0.8301, 0.209], ["O", 0.8159, 0.3534, 0.1252], ["O", 0.5879, 0.2397, 0.6703], ["O", 0.0659, 0.9465, 0.7274], ["B", 0.6028, 0.489, 0.6474], ["O", 0.141, 0.5709, 0.239], ["O", 0.4452, 0.0554, 0.1895], ["Al", 0.148, 0.1116, 0.0512], ["Al", 0.1039, 0.6977, 0.3036], ["O", 0.5464, 0.6705, 0.415], ["Al", 0.1746, 0.8021, 0.0719], ["B", 0.0011, 0.2568, 0.8964], ["O", 0.7344, 0.7358, 0.073], ["O", 0.1951, 0.7301, 0.6737], ["O", 0.4737, 0.3479, 0.8166], ["B", 0.6097, 0.5149, 0.2231], ["O", 0.5386, 0.155, 0.881], ["O", 0.1032, 0.9249, 0.4589], ["O", 0.8207, 0.921, 0.0979], ["O", 0.3654, 0.6358, 0.5821], ["O", 0.3669, 0.2147, 0.3676], ["O", 0.2109, 0.7338, 0.4185], ["O", 0.1055, 0.8174, 0.2125], ["O", 0.7242, 0.7905, 0.3806], ["Al", 0.2439, 0.8855, 0.4358], ["Al", 0.4685, 0.5643, 0.4979], ["Al", 0.6937, 0.6792, 0.4969], ["O", 0.2936, 0.89, 0.0815], ["Al", 0.8897, 0.0917, 0.3007], ["O", 0.4761, 0.6023, 0.8821], ["O", 0.0404, 0.1186, 0.339], ["O", 0.785, 0.1367, 0.3945], ["O", 0.9923, 0.308, 0.5437], ["O", 0.8857, 0.7814, 0.9614], ["O", 0.2064, 0.6529, 0.064], ["O", 0.6758, 0.2736, 0.4917], ["Al", 0.6505, 0.8037, 0.7462], ["Al", 0.3249, 0.1138, 0.2673], ["O", 0.5441, 0.4385, 0.2828], ["O", 0.9203, 0.9426, 0.3106], ["Al", 0.2095, 0.6432, 0.547], ["B", 0.4339, 0.704, 0.9112], ["Al", 0.0772, 0.1924, 0.4697], ["Al", 0.2976, 0.3312, 0.418], ["B", 0.7443, 0.2427, 0.4006], ["B", 0.5412, 0.0885, 0.1253], ["O", 0.9656, 0.9945, 0.9106], ["O", 0.9492, 0.4939, 0.3702]]}, "run_times": ["r²SCAN and HSE06 on the channel's crystal in our DFT code (4 atoms): 11 s on 16 vCPUs (Intel Xeon).", "melt, quench and vibrations of the glass with PET-MAD, 6 runs (125 atoms): 1,975 to 2,068 s each on 4 vCPUs (AMD EPYC).", "r²SCAN relaxation of the glass in our DFT code, 6 runs (125 atoms): 173 to 475 s each on 16 vCPUs (AMD EPYC, Intel Xeon).", "levels of the glass in our DFT code, once with HSE06 and twice with dielectric-dependent PBE0, 6 runs (125 atoms): 209 to 806 s each on 16 vCPUs (AMD EPYC).", "melt and quench of the insulator on the channel with PET-MAD, 10 runs (312 atoms): 1,537 to 1,995 s each on 16 vCPUs (AMD EPYC).", "r²SCAN relaxation of the stack in our DFT code, 10 runs (402 atoms): 448 to 1,365 s each on 16 vCPUs (AMD EPYC, Intel Xeon)."]}